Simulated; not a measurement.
{"formula": "BaMgAu2Sn", "space_group": "I-4m2", "property": "Bader charges", "method": {"name": "r²SCAN, with Bader's analysis of the density", "program": "our DFT code", "known_error": "In our tests on over 100 crystals, our DFT code's and VASP's mean charges of an element differed by 0.01 e in the median, and by about 0.3 e at most, in perchlorates, where our DFT code's match a calculation with all the electrons."}, "notes": ["A Bader charge is not an oxidation state: in a salt it's usually smaller, and in an alloy it also counts how the atoms share the space.", "Our own script averages the atoms' charges, and gives any maximum of the density on a bond between two like atoms of a non-metal or metalloid to those atoms.", "Electrons between the atoms, as in an electride, count as an atom's unless the density has a maximum there.", "The values leave out spin–orbit coupling."], "values": {"mean_charges_e": {"Ba": 1.32, "Mg": 1.49, "Au": -1.41, "Sn": 0.0}, "mean_basin_volumes_Å3": {"Ba": 27.2, "Mg": 7.7, "Au": 33.1, "Sn": 26.8}}, "structure": {"cell": {"a": 4.636, "c": 11.899}, "sites": [["Ba", "2a", 0, 0, 0], ["Mg", "2c", 0, 0.5, 0.25], ["Au", "4e", 0, 0, 0.3807], ["Sn", "2d", 0, 0.5, 0.75]], "relaxed_in": "r²SCAN", "starting_structure": "a calculated one from the Alexandria database"}, "ground_state": {"method": "r²SCAN", "program": "our DFT code", "energy_above_hull_meV_per_atom": 57, "magnetic_order": "none"}, "run_times": {"this_property": ["Our DFT code, r²SCAN single point with Bader charges (5 atoms, 864 k-points): 32 s on 4 vCPUs (AMD EPYC)."]}}